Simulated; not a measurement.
{"formula": "Ta9VO25", "space_group": "I-4", "property": "band gap", "method": {"name": "HSE06, without phonons or spin–orbit coupling, but for the values that name the coupling", "program": "dft"}, "notes": ["The change that spin–orbit coupling makes to the gap is from HSE06 made self-consistent with it.", "Coordinates of k are in the reciprocal axes of the conventional cell."], "structure": {"cell": {"a": 15.734, "c": 3.828}, "sites": [["Ta", "2a", 0, 0, 0], ["Ta", "8g", 0.1033, 0.2201, 0.9984], ["Ta", "8g", 0.1184, 0.6764, 0.997], ["V", "2c", 0, 0.5, 0.25], ["O", "2b", 0, 0, 0.5], ["O", "8g", 0.0114, 0.7211, 0.9954], ["O", "8g", 0.052, 0.1157, 0], ["O", "8g", 0.0563, 0.4275, 0.4885], ["O", "8g", 0.1128, 0.2524, 0.4975], ["O", "8g", 0.1475, 0.6585, 0.5024], ["O", "8g", 0.1767, 0.7833, 0.0066]], "relaxed_in": "r²SCAN", "starting_structure": "a calculated one from the Materials Project"}, "values": {"band_gap_eV": 4.07, "gap_type": "indirect", "valence_top_at": "zone-boundary point k = (0.5, 0.5, 0.5)", "conduction_bottom_at": "Γ", "least_direct_gap_eV": 4.18, "least_direct_gap_at": "zone-boundary point k = (0.5, 0.5, 0)", "band_gap_with_spin_orbit_eV": 4.06, "least_direct_gap_with_spin_orbit_eV": 4.17}, "ground_state": {"method": "r²SCAN", "program": "dft", "energy_above_hull_meV_per_atom": 0, "band_gap_eV": 3.03, "band_gap_with_spin_orbit_eV": 3.02, "magnetic_order": "none"}, "notes_on_the_results": {"on_the_method": {"known_error": "In our tests on 35 oxides of early transition metals to which it gave over 4 eV, HSE06's gap was always wider than the measured one, mostly an edge of absorption, by 1.0 eV on average."}}, "run_times": {"this_property": ["HSE06 single point with band energies, 2 runs (35 atoms, 24 k-points): 71 s (bands at 1 k-point) and 97 s (bands at 3 k-points) on 16 vCPUs (AMD EPYC).", "HSE06+SOC single point with band energies (35 atoms, 24 k-points, bands at 1 k-point): 21 min on 8 vCPUs (AMD EPYC).", "Together these used 3.6 vCPU-hours."]}}